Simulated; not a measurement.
{"formula": "CaSbTe2", "space_group": "P4/mmm", "property": "orbital make-up of the electronic states", "method": {"name": "r²SCAN+rVV10, with Löwdin's projections of the states", "program": "our DFT code", "known_error": "In our tests on 61 crystals, our DFT code and VASP agreed within 0.05 eV on a centre and 1 point on a share nine times in ten, but another choice of orbitals often changes a share by 10 to 60% of itself, and typically moves a centre by 0.1 eV, or by 0.3 for an early metal's d and 0.7 for a metal's p."}, "notes": ["Our DFT code projects the states on free atoms' orbitals, made orthogonal by Löwdin's method, and our own script averages over energy, so counts and shares are approximate.", "A shell's centre is the mean energy of the middle 80% of its filled states, over all its element's atoms, and its marks are the means around their 10% and 90% points. Its count includes its share of the bonds, so a formally empty shell has one too.", "Energies are from the Fermi level, and states are counted down to −17 eV. A shell may have gaps between its marks, so its centre is a mean and needn't be a level. Weight in a distant band can pull a mark far out, and the centre too.", "Densities of states are of both spins, and are converged to about 5%, except beside narrow peaks and in dips. Those at the Fermi level are averaged over about 0.1 eV, so beside a steep edge they take in its tail.", "The rest of the states lies in shells that aren't named, such as most elements' outer s, or in no orbital, as between the atoms. Most metals' empty p shells aren't projected on, so their neighbours' counts and shares take in part of that weight.", "The empty d shell of Ca is projected on for the shares, and not for the counts.", "The d shell of Ca is wide enough to take in part of the neighbours' states, so its weight at the Fermi level can be too high.", "These states are calculated without spin–orbit coupling, which would split Sb 5p and Te 5p."], "values": {"filled_shells": {"Sb 5s": {"electrons_per_atom": 1.9, "centre_eV": -9.19, "lower_mark_eV": -12.3, "upper_mark_eV": -3.8}, "Sb 5p": {"electrons_per_atom": 3.0, "centre_eV": -3.27, "lower_mark_eV": null, "upper_mark_eV": -0.3}, "Te 5s": {"electrons_per_atom": 1.9, "centre_eV": -11.75, "lower_mark_eV": -12.6, "upper_mark_eV": -8.6}, "Te 5p": {"electrons_per_atom": 4.7, "centre_eV": -3.23, "lower_mark_eV": -5.3, "upper_mark_eV": -2.0}}, "states_at_the_fermi_level_per_eV_per_atom": 0.34, "mean_states_per_eV_per_atom_in_ranges_from_the_fermi_level": {"−1.5 to 0 eV": 0.17, "−0.3 to 0 eV": 0.39, "0 to 0.3 eV": 0.33, "0 to 1.5 eV": 0.35}, "shares_at_the_fermi_level_percent": {"Sb 5p": 68, "Te 5p": 20, "Te 5s": 5, "Sb 5s": 2, "Ca 3d": 1, "the rest": 4}, "states_at_the_fermi_level_per_eV_per_atom_of_its_element": {"Ca 3d": 0.02, "Sb 5s": 0.024, "Sb 5p": 0.92, "Te 5s": 0.031, "Te 5p": 0.14}}, "structure": {"cell": {"a": 4.462, "c": 6.36}, "sites": [["Ca", "1a", 0, 0, 0], ["Sb", "1d", 0.5, 0.5, 0.5], ["Te", "1b", 0, 0, 0.5], ["Te", "1c", 0.5, 0.5, 0]], "relaxed_in": "r²SCAN+rVV10", "starting_structure": "a calculated one from the Alexandria database"}, "ground_state": {"method": "r²SCAN+rVV10", "program": "our DFT code", "energy_above_hull_meV_per_atom": 105, "magnetic_order": "none"}, "notes_on_the_results": {"notes": ["Part of Sb 5p lies far down, among the s bands, which pull its lower mark down to −8.1 eV, so that isn't given as a value.", "Within 1.5 eV of the Fermi level the density of states, per eV and atom and averaged over about 0.1 eV, is highest (0.50) at the upper end of that range. Unaveraged, it is under 0.002, as in a gap or a very light band, from about −1.32 to −0.92 eV."]}, "run_times": {"this_property": ["Our DFT code, r²SCAN+rVV10 single point with density of states, 2 runs (4 atoms, 384 k-points, 2,475-point k-mesh for the density of states): 40 to 42 s each on 4 vCPUs (Intel Xeon).", "Of these, the runs added for the analysis of the shells (methods run: r²SCAN+rVV10) used 2.7 vCPU-minutes.", "Of these, the runs added for the analysis of the Fermi level (methods run: r²SCAN+rVV10) used 2.8 vCPU-minutes.", "A calculation may also rest on runs that weren't added for it."]}}